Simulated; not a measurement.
{"formula": "CaAl2Te4", "space_group": "P4/nbm", "property": "point defect", "of": {"defect": "Li on Ca's site"}, "method": {"name": "HSE06 supercell at one k-point, with the atoms held where r²SCAN+rVV10 left them after a search in PBEsol, and corrected for its size", "program": "VASP 6.6.1, with our DFT code for the band gap and the permittivities, and pydefect 0.10.1 for the correction"}, "notes": ["Charges from +1 to −1 were calculated, in a supercell of 56 atoms whose images lie 13.2 Å apart. There, at one mean-value k-point, away from Γ, VASP relaxed eleven defect structures with PBEsol, and then, with r²SCAN+rVV10, the best at each charge that the defect held. A relaxation stops, often at its first step in the second functional, once it is predicted to gain under 4 meV more in the first or 8 meV in the second, and that gain is counted. One that runs out of steps may have up to 50 meV left. The size correction (after Kumagai and Oba) uses a static permittivity of 12.2 to 12.9 by axis.", "Only the nearest neighbours are listed, so longer bonds may be left out.", "The remaining notes are on the crystal's structure and ground state.", "The gap in r²SCAN+rVV10 is typically 20 to 30% too narrow, by our tests.", "With spin–orbit coupling a gap in r²SCAN+rVV10 is usually too narrow, so it needn't be nearer the real one than the gap without."], "caution": "Some of these results are doubtful; see the notes after them.", "structure": {"origin_choice": 2, "cell": {"a": 8.08, "c": 6.703}, "sites": [["Ca", "2a", 0.25, 0.25, 0], ["Al", "2c", 0.75, 0.25, 0], ["Al", "2d", 0.75, 0.25, 0.5], ["Te", "8m", 0.0725, 0.9275, 0.2474]], "relaxed_in": "r²SCAN+rVV10", "starting_structure": "a calculated one, made by putting other elements into a structure from the Materials Project or the Crystallography Open Database and relaxing it with the learned potential PET-OMat"}, "values": {"host_band_gap_eV": 1.98, "stable_charges": [0, -1], "transition_levels": [{"charges": "0/-1", "above_valence_band_eV": null, "below_conduction_band_eV": null}]}, "ground_state": {"method": "r²SCAN+rVV10", "program": "our DFT code", "energy_above_hull_meV_per_atom": 7, "magnetic_order": "none"}, "notes_on_the_results": {"notes": ["VASP then ran HSE06 on three of the defect's structures and on the perfect cell, with the atoms held. Those are the states that were stable in r²SCAN or might become so, and the hybrid hasn't tested any other charge. The valence-band top is the perfect cell's highest level, moved by r²SCAN's step from its k-point to the true top, and the gap of 2.0 eV is HSE06's by our DFT code. These values leave out spin–orbit coupling, which narrows the ground state's gap by 0.12 eV.", "A carrier is widely spread in the hybrid. In so small a cell its exchange with itself and the size correction then make its level too deep, so that isn't settled. In our tests such acceptors came out 0.15 to 0.35 eV deeper than measured.", "As the Fermi level rises through the gap, the defect's charge goes from 0 to −1. (0/−1) isn't settled, and came out 0.08 eV above the valence-band top and 1.89 eV below the conduction-band bottom. No positive state was found to be stable in the gap (though the crossing (+1/0) lies only 0.17 eV inside the valence band).", "Counting from the valence-band top, the study from r²SCAN+rVV10's energies, in the same gap, has (0/−1) shallow, about 0.045 eV from the valence-band top by a hydrogen-like model.", "At a charge of −1, it has 4 Te at 3.00 Å and 4 Al at 4.21 Å, where Ca had 8 Te at 3.41 Å and 4 Al at 4.04 Å (of which 4 Te are now 4.25 to 4.27 Å away), and lies 1.3 Å off the site. At a charge of 0, with one unpaired electron and 49% of the atoms' spin on four Te, it has 4 Te at 2.99 Å, where Ca had 8 Te at 3.41 Å and 4 Al at 4.04 Å (of which 4 Al are now 4.25 Å away and 4 Te are now 4.33 Å away), and lies 1.5 Å off the site.", "At a charge of 0 a carrier has a wide orbital, which in so small a cell gains up to 0.07 eV too much by exchange with itself, so it may be bound that much less."], "on_the_method": {"known_error": "Only two deep acceptors' levels were checked, which were 0.06 and 0.13 eV deeper than measured."}}, "run_times": {"this_property": ["Our DFT code, r²SCAN single point, 2 runs (14 atoms): 10 s (24 k-points) and 15 s (96 k-points) on 4 vCPUs (AMD EPYC).", "Our DFT code, r²SCAN single point with band energies (14 atoms, 24 k-points, bands at 53 k-points): 12 s on 16 vCPUs (AMD EPYC).", "Our DFT code, r²SCAN single point with band energies (14 atoms, 24 k-points, bands at 28 k-points): 20 s on 4 vCPUs (AMD EPYC).", "Our DFT code, HSE06 single point with band energies (14 atoms, 36 k-points, bands at 1 k-point): 53 s on 16 vCPUs (AMD EPYC).", "Our DFT code, r²SCAN single point with band energies (14 atoms, 54 k-points, bands at 4 k-points): 14 s on 4 vCPUs (Intel Xeon).", "Our DFT code, r²SCAN DFPT Γ-point phonons, permittivity and Born charges with their ground state (14 atoms, 36 k-points, further k-points of its own for the field's response): 1.8 min on 16 vCPUs (Intel Xeon).", "pydefect, finite-size charge corrections, 12 runs: 2 to 4 s each on 4 vCPUs, summing to 38 s.", "Its runs, timed or not, include those on the perfect crystal, and the semilocal search for the defect's structures."]}}